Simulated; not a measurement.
{"title": "Selective deposition: H₂ [hydrogen] on what Mo(MeCp)(CO)₂(NO) [dicarbonyl(methylcyclopentadienyl)(nitrosyl)molybdenum] leaves on amorphous SiO₂ with 4.1 OH per nm²", "notation": "A star marks what is bound to the surface. MeCp is methylcyclopentadienyl, CO is carbonyl and NO is nitrosyl. Where an atom is called the face's, it may be the fragment's.", "series": [{"series": "Selective deposition: H₂ [hydrogen] on what Mo(MeCp)(CO)₂(NO) [dicarbonyl(methylcyclopentadienyl)(nitrosyl)molybdenum] leaves on each surface", "what_changes": "the surface"}, {"series": "Selective deposition: H₂ [hydrogen] on what each precursor leaves on amorphous SiO₂ with 4.1 OH per nm²", "what_changes": "the precursor"}, {"series": "Selective deposition: each co-reactant on what Mo(MeCp)(CO)₂(NO) [dicarbonyl(methylcyclopentadienyl)(nitrosyl)molybdenum] leaves on amorphous SiO₂ with 4.1 OH per nm²", "what_changes": "the co-reactant"}], "method": {"slab": "The slab was cut from a glass that the learned potential PET-MAD-S 1.6 quenched from the melt, and that r²SCAN+rVV10 relaxed to zero stress. Its lower part is held, and the cut bonds there are capped with H or OH. That potential chose which silanols to condense, and annealed the top, and r²SCAN+rVV10 then chose among several forms. It carries the product of the fastest first reaction that was found, O–H* + Mo(MeCp)(CO)₂(NO) → O–Mo(CO)₂(NO)* + MeCpH. For this record DFT relaxed all but the 34 held atoms of the slab's 107 (MoSi₂₉C₂H₁₁NO₆₃), in a periodic cell of 12.05 by 12.04 Å at 91° (1.45 nm²) that is 27.5 Å high.", "dft": "Plane-wave PAW DFT, with a cutoff of 540 eV (around which the plane waves fade out), the Γ point alone, Gaussian smearing of 0.01 eV and a dipole correction. Each gas is one molecule in a box, at the same cutoff. Structures were converged on r²SCAN+rVV10's own forces, to 0.03 eV/Å unless a doubt says otherwise, by our optimiser, in which a learned potential only chooses the next point. Each energy is then a single point with a search for lower electronic states, magnetic ones included. The values in HSE06-D3(BJ), optB88-vdW, rev-vdW-DF2 and ωB97M-V are such single points on r²SCAN+rVV10's structures, and not those methods' own minima or saddles.", "search_for_poses": "The bound state is the lowest unreacted one that the searches for reactions met, so only places near the reacting sites were tried.", "search_for_reactions": "The sorts of reaction were chosen by rule, from the molecule's groups and the face's sites. Each was searched with the potential PET-MAD (PET-MAD-S 1.6, learned from r²SCAN without spin), with D3(BJ) added, from many docked starts at a few sites of each kind, by climbing from half-made bonds and by driving them. A second search with a learned potential proposed further paths. DFT followed the likeliest paths of the likeliest sorts, going by their tops and by how firmly their products are held. A product is its own path's, and a lower one may lie at another site. A saddle has a negative curvature in DFT, and was followed down on both sides. No barrier was searched for between the gas, the bound state and a path's own start. A lower path, or another reaction altogether, may exist.", "warnings": "The optimiser's points go through the program's interface for dynamics, which can warn of a trajectory's energy whenever the search jumps to an unrelated structure. A real change of electronic state at a given structure shows against its single point, and is then listed as a doubt.", "states": "All of these are r²SCAN+rVV10's, unless a key names another method. An atom's number is its place in the cell, and a bonded neighbour is any atom within about 1.3 times the sum of the covalent radii, which at a saddle can be a mere contact. Energies count from the surface before the step, with any arriving gas far away. An imaginary wavenumber is from DFT's curvature along a direction that the optimiser's model gave, so its size is a lower limit. A slab's gap and edges are those of the whole thin slab at its k-points, surface states and underside included, so they aren't the material's own. Where a molecule has no bound empty level, its LUMO is a state of its box. The dipole is the whole cell's, and is positive where its positive end is on top. Lists of vibrations hold the other atoms still, and so can give a smaller imaginary one. Positions are those of the molecule and the atoms that hold it, with the vacuum along +z."}, "known_errors": ["This method's transition states missed our check against measurements: r²SCAN+rVV10 put 18 of 19, mostly of small molecules on silicon and metals, lower against the gas than experiments do, and was off by 0.38 eV on average (76% of their mean size, or 3.7 decades in a rate at 250 °C), and rev-vdW-DF2 by 0.30 eV (59%). A second check judged r²SCAN+rVV10's mean errors by pass marks that we fixed beforehand. Its measurements are mostly of small molecules, and its desorptions mostly of weakly bound ones, near 200 K. The 55 free-energy barriers to desorption from metals were 22% off, mostly too high, which passes, but is no better than guessing one value for all (rev-vdW-DF2 was 30% off, mostly too low, and misses). Without Au and Ag r²SCAN+rVV10's error is 32%, which would miss. The 31 on bare oxides and graphite were 18% off, which passes (rev-vdW-DF2 was 29% off, and misses). The 20 prefactors of desorption were 1.5 decades off, mostly too high, which only just passes, but is no better than guessing one value for all. The 16 free-energy barriers to a first reaction on metals were 26% off, mostly too low, which misses (rev-vdW-DF2 was 26% off, mostly too low, and misses). The 14 free-energy barriers to a layer's decomposition on metals were 51% off, mostly too high, which misses, and is no better than guessing one value for all (rev-vdW-DF2 was 50% off, and misses). The worst was four times too high, in a perfect layer that left its fragments no free site, and 3 more layers gave no value. The 10 chances that a precursor reacts at a collision were 4.2 decades off, too high in 8, which misses, and is no better than guessing one value for all (rev-vdW-DF2 was 4.0 decades off, too high in 8, and misses). About half of those references are our estimates from the dose that saturates a face, whereas the calculation is for its best site. The 12 chances that H₂ or CH₄ reacts at a collision with a metal were 1.6 decades off, too high in 12, which passes (rev-vdW-DF2 was 1.0 decades off, too high in 10, and passes). The 43 full layers' densities were 27% off, which misses. On metals the outcome was right for 42 of 43 molecules that react on heating, and 18 of 27 that leave whole, which misses. Another 5 of its slowest cases hadn't ended. No rate was checked for a precursor of Mo, Ru or Hf, on a native oxide, or for any precursor on a layer.", "In r²SCAN+rVV10, 39 bound states moved by 0.02 eV on average (1% of the binding), and by 0.2 eV at most. The tops of 34 fastest reactions moved by 0.11 eV (11% of the barrier): four were lower by 0.1 to 0.5 eV, and three were higher, the worst by 0.8 and 1.2 eV. Once a slower reaction's top fell by 0.5 eV, which made it the fastest. Both searches share their potentials and their rules for sites, so they can miss the same path.", "Outside the rates, energies are electronic ones, extrapolated to no smearing, with no zero-point, thermal or entropy terms and no spin–orbit coupling. They hold for this slab and coverage, and the slab's size wasn't varied for this case.", "The face is one ideal slab, without steps, defects or impurities other than any that its description names, and it carries one such molecule in each cell.", "These are calculated steps on ideal slabs, and no forecast of whether or where a film grows, even where the methods agree. A rule that we built on such steps called 22 of 50 published cases of selective deposition rightly (44%), where always saying “no selectivity” gets 25.", "The SiO₂ slab isn't in its lowest form. The values here count from the slab as it was prepared, unless they say otherwise."], "doubts": ["This is one patch of 1.5 nm² of one glass, whose sites differ from each other and from other patches'. It has strained small rings, and hollows about 5 Å deep."], "binding": {"value": {"quantity": "adsorption energy, which is negative where it binds. With its sign turned it's the barrier to desorption, if none lies in the way of adsorption", "eV": {"r²SCAN+rVV10": -0.31, "HSE06-D3(BJ)": -0.32, "optB88-vdW": -0.26, "rev-vdW-DF2": -0.26, "ωB97M-V": -0.34}, "agreement": "The slab's 5 methods with dispersion agree on the sign, and span 0.08 eV, or 26% of r²SCAN+rVV10's value."}, "held_by": "no bond or hydrogen bond, going by distances", "shortest_distances_Å": {"its H to the face's Mo": 2.08}, "its_most_stretched_bond": "H–H, by 4%", "states": {"the surface alone": {"bonded_neighbours_Å": {"Mo101": "N106 1.82, C104 1.93, C102 1.96, O94 2.02, O97 2.32"}, "bader_charges_e": {"Mo101": 1.73}, "gap_eV": {"r²SCAN+rVV10": 3.14, "HSE06-D3(BJ)": 3.98}, "band_edges_from_the_vacuum_eV": {"r²SCAN+rVV10": {"highest_filled": -6.12, "lowest_empty": -2.98}, "HSE06-D3(BJ)": {"highest_filled": -6.62, "lowest_empty": -2.64}}, "dipole_e_Å": -0.41}, "the free molecule": {"bonded_neighbours_Å": {"H108": "H109 0.74", "H109": "H108 0.74"}, "bader_charges_e": {"H108": 0.0, "H109": 0.0}, "homo_lumo_gap_eV": {"r²SCAN+rVV10": 10.91, "HSE06-D3(BJ)": 11.49}}, "the bound molecule": {"bonded_neighbours_Å": {"Mo101": "N106 1.81, C102 1.96, C104 1.97, O94 2.05, O97 2.35, H109 2.08, H108 2.11", "H108": "H109 0.77, Mo101 2.11", "H109": "H108 0.77, Mo101 2.08"}, "bader_charges_e": {"Mo101": 1.73, "H108": -0.01, "H109": 0.02, "sum over the atoms from the gas": 0.01}, "gap_eV": {"r²SCAN+rVV10": 3.33, "HSE06-D3(BJ)": 4.15}, "dipole_e_Å": -0.29}}, "vibrations": {"method": "r²SCAN+rVV10, harmonic, with imaginary wavenumbers written as negative", "moving_atoms": "H2", "zero_point_energy_less_the_reactants_eV": 0.14, "wavenumbers_per_cm": [3930, 1137, 623, 384, 346, 280]}, "positions_Å": "O94 7.25 5.80 15.60; O97 7.20 3.01 16.04; Mo101 5.57 4.70 16.00; C102 4.31 6.20 16.17; C104 4.97 4.52 14.13; N106 4.19 3.61 16.46; H108 6.39 4.60 17.94; H109 5.98 5.25 17.96"}, "reactions": [{"sort": "displacement of the fragment's CO", "equation": "Mo(CO)₂(NO)* + H₂ → Mo(CO)(NO)(H₂)* + CO", "reacting_bonds": {"where_the_path's_search_began": "at the grafted Mo", "bonds_to_form": ["Mo101–H109"], "bonds_to_break": ["Mo101–C104"], "pairs_that_the_search_drew_together": ["Mo101–H108"], "bonds_free_to_break_or_stay": ["H108–H109"]}, "outcome": "One saddle was found on the path.", "doubts": ["Some of these results are doubtful; see the notes after them."], "values": [{"quantity": "barrier, from the bound molecule to the highest saddle", "eV": {"r²SCAN+rVV10": 1.64, "HSE06-D3(BJ)": 1.52, "optB88-vdW": 1.64, "rev-vdW-DF2": 1.67, "ωB97M-V": 1.22}, "agreement": "The slab's 5 methods with dispersion span 0.45 eV, or 27% of r²SCAN+rVV10's value."}, {"quantity": "energy of the highest saddle, from the reactants apart", "eV": {"r²SCAN+rVV10": 1.33, "HSE06-D3(BJ)": 1.21, "optB88-vdW": 1.38, "rev-vdW-DF2": 1.42, "ωB97M-V": 0.88}, "agreement": "The slab's 5 methods with dispersion agree on the sign, and span 0.54 eV, or 41% of r²SCAN+rVV10's value."}, {"quantity": "reaction energy with all the products on the surface, from the reactants apart", "eV": {"r²SCAN+rVV10": 1.13, "HSE06-D3(BJ)": 1.12, "optB88-vdW": 1.17, "rev-vdW-DF2": 1.19, "ωB97M-V": 0.74}, "agreement": "The slab's 5 methods with dispersion agree on the sign, and span 0.45 eV, or 40% of r²SCAN+rVV10's value."}, {"quantity": "reaction energy with the by-product in the gas, from the reactants apart", "eV": {"r²SCAN+rVV10": 1.46, "HSE06-D3(BJ)": 1.33, "optB88-vdW": 1.54, "rev-vdW-DF2": 1.47, "ωB97M-V": 1.03}, "agreement": "The slab's 5 methods with dispersion agree on the sign, and span 0.51 eV, or 35% of r²SCAN+rVV10's value."}, {"quantity": "desorption energy of the by-product, which includes the surface's relaxation afterwards, with no barrier searched for", "eV": {"r²SCAN+rVV10": 0.33, "HSE06-D3(BJ)": 0.2, "optB88-vdW": 0.38, "rev-vdW-DF2": 0.28, "ωB97M-V": 0.29}, "agreement": "The slab's 5 methods with dispersion agree on the sign, and span 0.18 eV, or 55% of r²SCAN+rVV10's value."}], "notes": ["HSE06-D3(BJ)'s values are less sure, since the program warned of the path's start and the path's end (dispersion reference change)."], "states": [{"state": "the path's start", "is": "a minimum", "energy_eV": -0.31, "lengths_Å": {"Mo101–H109": 2.07, "Mo101–C104": 1.97, "Mo101–H108": 2.1, "H108–H109": 0.77}, "bonded_neighbours_Å": {"Mo101": "N106 1.81, C102 1.96, C104 1.97, O94 2.05, O97 2.35, H109 2.07, H108 2.10", "C104": "O105 1.15, Mo101 1.97", "H108": "H109 0.77, Mo101 2.10", "H109": "H108 0.77, Mo101 2.07"}, "bader_charges_e": {"Mo101": 1.73, "C104": 0.94, "H108": -0.01, "H109": 0.02, "sum over the atoms from the gas": 0.01}, "gap_eV": {"r²SCAN+rVV10": 3.33, "HSE06-D3(BJ)": 4.15}, "dipole_e_Å": -0.29}, {"state": "the saddle", "is": "a saddle", "energy_eV": 1.33, "lengths_Å": {"Mo101–H109": 1.73, "Mo101–C104": 3.67, "Mo101–H108": 1.74, "H108–H109": 0.97}, "angles_deg": {"C104–Mo101–H109": 152, "H108–H109–Mo101": 74}, "imaginary_wavenumber_per_cm": 37, "bonded_neighbours_Å": {"Mo101": "H109 1.73, H108 1.74, N106 1.79, C102 1.96, O94 2.02, O97 2.32", "C104": "O105 1.13", "H108": "H109 0.97, Mo101 1.74", "H109": "H108 0.97, Mo101 1.73"}, "bader_charges_e": {"Mo101": 1.68, "C104": 1.22, "H108": -0.1, "H109": -0.03}, "gap_eV": {"r²SCAN+rVV10": 3.27, "HSE06-D3(BJ)": 4.18}, "dipole_e_Å": -0.42}, {"state": "the path's end", "is": "a minimum", "energy_eV": 1.13, "lengths_Å": {"Mo101–H109": 1.79, "Mo101–C104": 3.37, "Mo101–H108": 1.8, "H108–H109": 0.87}, "bonded_neighbours_Å": {"Mo101": "H109 1.79, H108 1.80, N106 1.79, C102 1.95, O94 2.05, O105 2.24, O97 2.41", "C104": "O105 1.13", "H108": "H109 0.87, Mo101 1.80", "H109": "H108 0.87, Mo101 1.79"}, "bader_charges_e": {"Mo101": 1.71, "C104": 1.23, "H108": -0.07, "H109": 0.01}, "gap_eV": {"r²SCAN+rVV10": 3.1, "HSE06-D3(BJ)": 4.09}, "dipole_e_Å": -0.51, "other_bonds_since_the_reactants": "Mo101–O105 formed"}, {"state": "the surface after the step", "is": "a minimum", "lengths_Å": {"Mo101–H109": 1.74, "Mo101–H108": 1.75, "H108–H109": 0.95}, "bonded_neighbours_Å": {"Mo101": "H109 1.74, H108 1.75, N106 1.78, C102 1.96, O94 2.01, O97 2.33", "H108": "H109 0.95, Mo101 1.75", "H109": "H108 0.95, Mo101 1.74"}, "bader_charges_e": {"Mo101": 1.67, "H108": -0.1, "H109": -0.03}, "gap_eV": {"r²SCAN+rVV10": 3.23, "HSE06-D3(BJ)": 4.1}, "band_edges_from_the_vacuum_eV": {"r²SCAN+rVV10": {"highest_filled": -5.76, "lowest_empty": -2.54}, "HSE06-D3(BJ)": {"highest_filled": -6.27, "lowest_empty": -2.17}}, "dipole_e_Å": -0.31}, {"state": "the leaving gas", "is": "a molecule of CO", "bonded_neighbours_Å": {"C104": "O105 1.13"}, "bader_charges_e": {"C104": 1.21}, "homo_lumo_gap_eV": {"r²SCAN+rVV10": 7.82, "HSE06-D3(BJ)": 9.19}}], "vibrations_at_its_top": {"method": "r²SCAN+rVV10, harmonic, with imaginary wavenumbers written as negative", "moving_atoms": "CH2NO2", "zero_point_energy_less_the_reactants_eV": 0.08, "wavenumbers_per_cm": [2171, 2146, 1953, 1737, 970, 735, 693, 578, 549, 509, 354, 222, 133, 120, 93, 79, 42, -41]}, "positions_Å": {"the saddle": "O94 7.23 5.69 15.53; O97 7.31 2.96 16.08; Mo101 5.71 4.62 16.32; C102 4.38 6.05 16.30; C104 5.24 4.76 12.68; O105 4.38 4.23 13.20; N106 4.33 3.49 16.16; H108 5.78 4.21 18.01; H109 5.25 5.02 17.94", "the surface after the step": "O94 7.24 5.70 15.54; O97 7.27 2.98 16.06; Mo101 5.64 4.64 16.15; C102 4.37 6.12 16.16; N106 4.33 3.62 15.51; H108 5.35 3.90 17.71; H109 4.86 4.72 17.70"}, "notes_on_the_results": {"doubts": ["At the saddle none of the step's own bonds is clearly forming or breaking: each is either well beyond a bond's length or little changed by the unstable mode, in which O105 moves most. So it's either a very loose saddle or that of another motion on the way, such as a group's turning. Values that rest on it are this path's, and a better path may lie lower."]}}, {"sort": "scission of its H–H bond across the fragment's bond to the face", "equation": "Mo(CO)₂(NO)* + H₂ → MoH(CO)₂(NO)* + H*, with that H on an atom that held the fragment", "reacting_bonds": {"where_the_path's_search_began": "with its hydrogen going to an O atom bonded to one Mo and one Si", "bonds_to_form": ["H109–O94", "Mo101–H108"], "bonds_to_break": ["H108–H109"], "bonds_free_to_break_or_stay": ["Mo101–O94"]}, "outcome": "One saddle was found on the path.", "values": [{"quantity": "barrier, from the bound molecule to the highest saddle", "eV": {"r²SCAN+rVV10": 0.98, "HSE06-D3(BJ)": 0.93, "optB88-vdW": 1.04, "rev-vdW-DF2": 0.99, "ωB97M-V": 0.99}, "agreement": "The slab's 5 methods with dispersion span 0.11 eV, or 11% of r²SCAN+rVV10's value."}, {"quantity": "energy of the highest saddle, from the reactants apart", "eV": {"r²SCAN+rVV10": 0.67, "HSE06-D3(BJ)": 0.62, "optB88-vdW": 0.78, "rev-vdW-DF2": 0.73, "ωB97M-V": 0.65}, "agreement": "The slab's 5 methods with dispersion agree on the sign, and span 0.16 eV, or 24% of r²SCAN+rVV10's value."}, {"quantity": "reaction energy with all the products on the surface, from the reactants apart", "eV": {"r²SCAN+rVV10": 0.55, "HSE06-D3(BJ)": 0.46, "optB88-vdW": 0.64, "rev-vdW-DF2": 0.65, "ωB97M-V": 0.34}, "agreement": "The slab's 5 methods with dispersion agree on the sign, and span 0.31 eV, or 56% of r²SCAN+rVV10's value."}], "notes": ["HSE06-D3(BJ)'s values are less sure, since the program warned of the saddle (dispersion reference change)."], "states": [{"state": "the saddle", "is": "a saddle", "energy_eV": 0.67, "lengths_Å": {"H109–O94": 1.12, "Mo101–H108": 1.9, "H108–H109": 1.17, "Mo101–O94": 2.27}, "angles_deg": {"H108–H109–O94": 150, "Mo101–O94–H109": 65, "H109–H108–Mo101": 81, "O94–Mo101–H108": 64}, "imaginary_wavenumber_per_cm": 683, "bonded_neighbours_Å": {"O94": "H109 1.12, Si72 1.61, Mo101 2.27", "Mo101": "N106 1.79, H108 1.90, H109 2.07, C102 1.96, C104 2.00, O94 2.27, O97 2.33", "H108": "Mo101 1.90", "H109": "O94 1.12, Mo101 2.07"}, "bader_charges_e": {"O94": -1.48, "Mo101": 1.65, "H108": -0.46, "H109": 0.51, "sum over the atoms from the gas": 0.05}, "gap_eV": {"r²SCAN+rVV10": 2.98, "HSE06-D3(BJ)": 3.86}, "dipole_e_Å": -0.65}, {"state": "the path's end", "is": "a minimum", "energy_eV": 0.55, "lengths_Å": {"H109–O94": 0.97, "Mo101–H108": 1.8, "H108–H109": 2.19, "Mo101–O94": 2.28}, "bonded_neighbours_Å": {"O94": "H109 0.97, Si72 1.65, Mo101 2.28", "Mo101": "N106 1.79, H108 1.80, C102 1.95, C104 2.03, O94 2.28, O97 2.36", "H108": "Mo101 1.80", "H109": "O94 0.97"}, "bader_charges_e": {"O94": -1.45, "Mo101": 1.63, "H108": -0.5, "H109": 0.64, "sum over the atoms from the gas": 0.14}, "gap_eV": {"r²SCAN+rVV10": 2.93, "HSE06-D3(BJ)": 3.79}, "dipole_e_Å": -0.59}]}], "rates": {"about": "Rates are by transition-state theory, from each named method's energies on r²SCAN+rVV10's structures, with a value for each temperature. The spread is the range of the methods' logarithms. rev-vdW-DF2 and optB88-vdW are close kin, so their agreement shows little. Gases are ideal, with their translation, rigid rotation, symmetry number and spin. Calculated vibrations are r²SCAN+rVV10's harmonic ones, of the whole molecule and of the surface's light atoms that it engages. A small imaginary one counts as real, and any under 50 cm⁻¹ is raised to that. Estimated vibrations come from a rule of ours, which turns a gas's rigid motions into soft vibrations and is fitted to calculated ones, so their prefactors are only typical ones. On 919 calculated states, most of them outside that fit, it misses the free energy's thermal part by 12% on average (about 13-fold in a rate at 280 °C), and by far more with bulky ligands, so it's shifted to match a like calculated state where there is one. Where H₂ meets a precursor's fragment, the estimate for a top or an added product is instead the median of the like calculated ones, which misses those by 7% on average. Every site is taken to cover 0.2 nm², to match the calculated one, to ignore its neighbours and to trap each molecule that strikes it while it's empty. Desorption follows from that by detailed balance. “At once” marks a constant over kT/h, about 10¹³ s⁻¹, where this theory fails and no spread is given. A reaction's rate is how fast an unreacted site is converted for good, if that were its only reaction. A product can fall back until its by-product leaves, or until a further step uses it up, which is assumed to take a second. Only the time that a site spends unreacted is counted, so a rate can exceed that step's. The rate includes the wait for a molecule, so it can't exceed the collisions, and methods that all reach that limit may still differ on the barrier. Tunnelling, other conformers and a weakly bound molecule's free gliding are left out, so the spread isn't the whole error. These are single steps on an ideal face, and not rates of growth.", "celsius": [150, 250, 350, 450], "gas_pressure_Pa": 10, "log10_collisions_with_a_site_per_second": [5.3, 5.2, 5.2, 5.1], "the_whole_molecule": {"vibrations": "calculated", "entropy_of_adsorption_J_per_mol_K_at_250_C_and_1_bar": -112, "desorption": {"log10_prefactor_per_second_at_250_C": 14.9, "arrhenius_activation_energy_eV_at_250_C": {"r²SCAN+rVV10": 0.2, "HSE06-D3(BJ)": 0.21, "ωB97M-V": 0.23}, "log10_rate_constant_per_second": {"r²SCAN+rVV10": [12.5, 12.9, "at once", "at once"], "rev-vdW-DF2": ["at once", "at once", "at once", "at once"], "optB88-vdW": ["at once", "at once", "at once", "at once"], "HSE06-D3(BJ)": [12.4, 12.9, "at once", "at once"], "ωB97M-V": [12.1, 12.6, 13.0, "at once"]}}, "log10_share_of_sites_taken_if_it_did_not_react": {"r²SCAN+rVV10": [-7.2, -7.7, -8.1, -8.3], "rev-vdW-DF2": [-7.9, -8.3, -8.5, -8.7], "optB88-vdW": [-7.8, -8.2, -8.5, -8.6], "HSE06-D3(BJ)": [-7.2, -7.7, -8.0, -8.3], "ωB97M-V": [-6.9, -7.4, -7.8, -8.1], "spread": [1.0, 0.9, 0.7, 0.6]}}, "reactions": [{"equation": "Mo(CO)₂(NO)* + H₂ → Mo(CO)(NO)(H₂)* + CO", "vibrations": "calculated", "over_its_transition_state_from_the_bound_molecule": {"log10_prefactor_per_second_at_250_C": 13.2, "arrhenius_activation_energy_eV_at_250_C": {"r²SCAN+rVV10": 1.6, "rev-vdW-DF2": 1.63, "optB88-vdW": 1.6, "HSE06-D3(BJ)": 1.48, "ωB97M-V": 1.18}, "log10_rate_constant_per_second": {"r²SCAN+rVV10": [-5.8, -2.2, 0.3, 2.0], "rev-vdW-DF2": [-6.2, -2.5, 0.0, 1.8], "optB88-vdW": [-5.8, -2.2, 0.3, 2.1], "HSE06-D3(BJ)": [-4.4, -1.0, 1.2, 2.9], "ωB97M-V": [-0.9, 1.8, 3.7, 5.0], "spread": [5.3, 4.3, 3.7, 3.2]}}, "log10_reverse_rate_constant_per_second": {"r²SCAN+rVV10": [11.1, 11.5, 11.7, 11.9], "rev-vdW-DF2": [10.8, 11.3, 11.5, 11.8], "optB88-vdW": [11.0, 11.4, 11.6, 11.8], "HSE06-D3(BJ)": [12.5, 12.6, 12.7, 12.7], "ωB97M-V": [11.7, 12.0, 12.2, 12.3], "spread": [1.7, 1.3, 1.2, 0.9]}, "desorption_of_its_by_product": {"log10_rate_constant_per_second": {"r²SCAN+rVV10": ["at once", "at once", "at once", "at once"], "rev-vdW-DF2": ["at once", "at once", "at once", "at once"], "optB88-vdW": [12.6, "at once", "at once", "at once"], "HSE06-D3(BJ)": ["at once", "at once", "at once", "at once"], "ωB97M-V": ["at once", "at once", "at once", "at once"]}}, "log10_chance_that_a_colliding_molecule_reacts_before_it_leaves": {"r²SCAN+rVV10": [-18.3, -15.1, -13.0, -11.4], "rev-vdW-DF2": [-19.3, -16.0, -13.7, -12.0], "optB88-vdW": [-18.9, -15.6, -13.3, -11.7], "HSE06-D3(BJ)": [-16.8, -13.9, -12.0, -10.5], "ωB97M-V": [-13.0, -10.8, -9.3, -8.3], "spread": [6.3, 5.2, 4.4, 3.7]}, "log10_rate_per_site_per_second_if_it_were_the_only_reaction": {"r²SCAN+rVV10": [-13.1, -9.9, -7.8, -6.3], "rev-vdW-DF2": [-14.1, -10.7, -8.5, -6.8], "optB88-vdW": [-13.6, -10.4, -8.2, -6.6], "HSE06-D3(BJ)": [-11.6, -8.7, -6.8, -5.4], "ωB97M-V": [-7.7, -5.6, -4.2, -3.1], "spread": [6.4, 5.1, 4.3, 3.7]}}, {"equation": "Mo(CO)₂(NO)* + H₂ → MoH(CO)₂(NO)* + H*, with that H on an atom that held the fragment", "note": "By r²SCAN+rVV10 at 150 °C its product mostly falls back, so its rate rests on the assumed further step, and would be higher if that is quicker.", "vibrations": "calculated and estimated", "over_its_transition_state_from_the_bound_molecule": {"log10_prefactor_per_second_at_250_C": 12.4, "log10_rate_constant_per_second": {"r²SCAN+rVV10": [1.3, 3.4, 4.9, 5.9], "rev-vdW-DF2": [1.2, 3.3, 4.8, 5.8], "optB88-vdW": [0.5, 2.8, 4.4, 5.5], "HSE06-D3(BJ)": [1.9, 3.9, 5.2, 6.2], "ωB97M-V": [1.2, 3.3, 4.8, 5.8], "spread": [1.4, 1.1, 0.8, 0.7]}}, "log10_rate_per_site_per_second_if_it_were_the_only_reaction": {"r²SCAN+rVV10": [-18.9, -17.3, -16.2, -15.4], "rev-vdW-DF2": [-20.0, -18.2, -17.0, -16.1], "optB88-vdW": [-20.0, -18.2, -17.0, -16.1], "HSE06-D3(BJ)": [-17.7, -16.3, -15.4, -14.8], "ωB97M-V": [-16.4, -15.3, -14.5, -14.0], "spread": [3.6, 2.9, 2.5, 2.1]}}]}, "notes_on_the_results": {"doubts": ["The fragment is taken as given. By r²SCAN+rVV10 at 250 °C and 10 Pa it forms at 10^-7.7 s⁻¹ for each site."]}, "run_times": ["r²SCAN+rVV10 relaxation, with the learned potential PET-MAD choosing the steps, 6 runs (107 to 109 atoms): 80 to 312 s each on 16 vCPUs (AMD EPYC, Intel Xeon).", "r²SCAN+rVV10 single point, with a search for lower electronic states, 12 runs (107 to 109 atoms): 93 to 334 s each on 16 vCPUs (AMD EPYC, Intel Xeon).", "r²SCAN+rVV10 relaxation of a molecule in the DFT code, with the learned potential PET-MAD choosing the steps, 2 runs (2 atoms): 13 to 28 s each on 8 vCPUs (AMD EPYC, Intel Xeon).", "r²SCAN+rVV10 single point of a molecule in the DFT code, with a search for lower electronic states, 2 runs (2 atoms): 18 to 59 s each on 8 vCPUs (AMD EPYC, Intel Xeon).", "search for the step's paths with the learned potential PET-MAD and D3(BJ), 2 runs (109 atoms): 2,703 to 3,133 s each on 16 vCPUs (AMD EPYC).", "first guesses at the step's saddles with the learned potential PET-MAD and D3(BJ), 2 runs (109 atoms): 454 to 536 s each on 16 vCPUs (AMD EPYC).", "searches for saddles and their ends with a learned potential, and not DFT, 6 runs (109 atoms): 13 to 60 s each on one shared H100.", "turning groups about their bonds, with no energies, 2 runs: 2 to 3 s each on 4 vCPUs (Intel Xeon).", "checks of the proposed structures with the learned potential PET-MAD and D3(BJ), 2 runs (109 atoms): 436 to 815 s each on 8 vCPUs (AMD EPYC).", "r²SCAN+rVV10 search for saddles and their ends in the DFT code, with the learned potential PET-MAD choosing the steps, 2 runs (109 atoms): 486 to 7,311 s each on 32 vCPUs (AMD EPYC).", "anneals by molecular dynamics, and relaxations with a learned potential, and not DFT, 2 runs (107 to 109 atoms): 47 to 62 s each on one shared H100.", "rev-vdW-DF2 single point of a molecule in the DFT code, with a search for lower electronic states, 2 runs (2 atoms): 10 to 35 s each on 8 vCPUs (AMD EPYC, Intel Xeon).", "optB88-vdW single point of a molecule in the DFT code, with a search for lower electronic states, 2 runs (2 atoms): 8 to 10 s each on 8 vCPUs (AMD EPYC).", "HSE06-D3(BJ) single point of a molecule in the DFT code, with a search for lower electronic states, 2 runs (2 atoms): 8 to 9 s each on 8 vCPUs (AMD EPYC).", "ωB97M-V single point of a molecule in the DFT code, with a search for lower electronic states, 2 runs (2 atoms): 25 to 103 s each on 8 vCPUs (AMD EPYC, Intel Xeon).", "rev-vdW-DF2 single point, with a search for lower electronic states (107 atoms): 31 s on 16 vCPUs (AMD EPYC).", "optB88-vdW single point, with a search for lower electronic states (107 atoms): 99 s on 16 vCPUs (Intel Xeon).", "HSE06-D3(BJ) single point, with a search for lower electronic states (107 atoms): 458 s on 16 vCPUs (AMD EPYC).", "ωB97M-V single point, with a search for lower electronic states (107 atoms): 1,128 s on 16 vCPUs (AMD EPYC).", "rev-vdW-DF2 single points on 3 structures in the DFT code, with a search for lower electronic states (109 atoms): 127 s on 16 vCPUs (AMD EPYC).", "optB88-vdW single points on 3 structures in the DFT code, with a search for lower electronic states (109 atoms): 205 s on 16 vCPUs (AMD EPYC).", "HSE06-D3(BJ) single points on 3 structures in the DFT code, with a search for lower electronic states (109 atoms): 895 s on 16 vCPUs (AMD EPYC).", "ωB97M-V single points on 3 structures in the DFT code, with a search for lower electronic states (109 atoms): 3,754 s on 16 vCPUs (AMD EPYC).", "rev-vdW-DF2 single points on 4 structures in the DFT code, with a search for lower electronic states (109 atoms): 145 s on 16 vCPUs (AMD EPYC).", "optB88-vdW single points on 4 structures in the DFT code, with a search for lower electronic states (109 atoms): 880 s on 16 vCPUs (Intel Xeon).", "HSE06-D3(BJ) single points on 4 structures in the DFT code, with a search for lower electronic states (109 atoms): 2,122 s on 16 vCPUs (Intel Xeon).", "ωB97M-V single points on 4 structures in the DFT code, with a search for lower electronic states (109 atoms): 7,000 s on 16 vCPUs (Intel Xeon).", "r²SCAN+rVV10 force constants by finite differences in the DFT code, 6 runs (107 to 109 atoms): 125 to 691 s each on 16 vCPUs (AMD EPYC, Intel Xeon).", "r²SCAN+rVV10 force constants by finite differences in the DFT code, 2 runs (2 atoms): 25 to 123 s each on 8 vCPUs (AMD EPYC, Intel Xeon)."]}